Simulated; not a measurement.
{"material": "amorphous SiO₂/largely crystalline HfO₂ with an oxide layer of 50% Ga and 50% Ti", "family": "dipole layers between amorphous silica and largely crystalline hafnia", "design": {"dopant": "Ga", "codopant": "Ti", "share": 50}, "added_cations_1e14_per_cm2": {"Ga": 3.63, "Ti": 3.63}, "method": "Learned potentials made this structure. NEP89 quenched the two films, and PET-MAD relaxed them, and then, with every mass set to 25 u, melted the middle of the stack at 5000 K, held it at 3200 K for 4.5 ps, cooled it to 1400 K in 9 ps and then to 100 K, and relaxed it. r²SCAN at 500 eV (PAW, Γ point, dipole correction) then relaxed it for up to 12 steps, towards 0.12 eV/Å. Atoms tagged 0 stayed where the potentials put them, and those tagged 2 moved as one body. The undoped stacks' and crystalline oxides' values were calculated beforehand in the DFT code, with the same PAW files. A threshold shift is the vacuum step of a blank, which is the same stack with a layer of HfO₂, less this stack's.", "check_against_measurements": "This method missed its check: for six elements, differences between mean shifts were 0.32 V off, where 0.25 was allowed and predicting no change gives 0.44. That supports a large change's direction, and not its size. The other quantities are unchecked. No measured shift was compared for Ga. Measured with Ti alone, in other stacks: about +0.25 V for 1 nm of its oxide (Maeng et al., Applied Physics Letters 96, 082905, 2010).", "limits": "There is no silicon channel, gate metal or fixed charge, and the layer was put at the interface by hand. The potentials have no explicit long-range electrostatics. PET-MAD's energies favour large dipoles more than r²SCAN's do, so it probably exaggerates differences between layers. The slab's free faces can set its gap. The melt's height is fixed by an assumed volume for each oxide, which the added thickness mostly repeats.", "note": "This is one small glass. Its step scatters from glass to glass by 0.6 to 1.2 V, depending on the layer, so only the mean of many is a prediction. A state's shares are as the DFT code divides it among the atoms, and another division would give other shares.", "zero_of_the_shifts": "The blank only adds HfO₂ to HfO₂, which should shift nothing, yet its vacuum step lies 0.26 ± 0.05 V from that of the stack with no layer, for an unknown cause. So the zero of these shifts is unsure by about that much, and those from the blank were mostly more negative than the measured ones.", "threshold_shift_of_all_cells_V": {"mean": 0.102, "standard_error": 0.063, "cells": 127, "mean_from_the_stack_with_no_layer": 0.364}, "r2SCAN": {"vacuum_step_hafnia_less_silica_eV": -1.81, "slab_gap_eV": 3.223, "highest_filled_state_shares": {"Si": 0.0, "O": 0.95, "Hf": 0.04, "Ti": 0.01, "Ga": 0.0}, "lowest_empty_state_shares": {"Si": 0.0, "O": 0.23, "Hf": 0.05, "Ti": 0.72, "Ga": 0.0}, "threshold_shift_V": 0.302, "largest_force_left_eV_per_angstrom": 0.085, "dopants": {"Ga": {"effective_coordination_number": 4.54, "oxygen_bond_angstrom": 1.913, "share_of_its_oxygens_on_Si": 0.12, "share_of_its_oxygens_on_Hf": 0.88}, "Ti": {"effective_coordination_number": 4.97, "oxygen_bond_angstrom": 1.928, "share_of_its_oxygens_on_Si": 0.17, "share_of_its_oxygens_on_Hf": 0.83}}, "Si_O_Si_bridges": 43, "oxygens_on_one_Si": 10, "O_O_bonds": 0}, "structure_from_the_learned_potentials": {"cell_angstrom": [10.5, 10.5, 29.0], "elements": "Si O O O O O O Si O Si O O Si O Si Si O O O O O O O Si O Si Si Si O Si O O Si O Si O O O Si Si O O O O O O Si Si O O O O O O Si Si O O O O O Si Si O O O O Si O Si O Si O Hf Hf O Hf Hf Hf O O Hf Hf O O Hf Hf O Hf O O O O O O O Hf O Hf Hf O O O Hf O O O O O O Hf O O Hf O O O Hf O O O Hf O O O Hf O Hf O O O O O O O Hf Hf O Hf Hf O O O O Ti O O O O Ga Ti Ga Ga O O O O Ti O O O Ga O Ti O O", "tags": "0001010101010001011001101010100111000001011010011110001100101100101111101222212122212212112121222111122122112211111112222221122111212121122121111111111111111111111111", "positions_angstrom": [[4.192, 7.309, 6.427], [10.113, 2.678, 7.103], [5.676, 0.878, 5.305], [2.142, 6.58, 10.959], [7.445, 2.252, 6.811], [0.865, 5.032, 16.603], [2.158, 2.069, 6.582], [4.673, 9.073, 11.692], [2.629, 6.923, 6.2], [8.235, 7.624, 13.849], [1.363, 6.406, 8.528], [4.029, 7.71, 12.275], [7.486, 5.762, 8.762], [6.693, 7.176, 8.649], [5.198, 10.013, 6.124], [8.172, 0.357, 9.944], [8.448, 8.192, 6.561], [7.747, 5.406, 10.32], [9.194, 10.326, 11.069], [10.499, 6.681, 6.16], [5.989, 3.708, 5.438], [2.666, 2.346, 11.12], [0.719, 8.684, 9.962], [3.377, 1.341, 7.378], [0.692, 0.951, 10.138], [1.363, 6.176, 6.9], [3.866, 4.814, 14.019], [5.959, 2.256, 6.188], [3.596, 10.287, 11.555], [1.162, 3.162, 7.264], [6.44, 9.789, 7.146], [6.019, 10.179, 15.34], [0.956, 7.047, 9.971], [6.755, 7.147, 14.362], [8.837, 1.728, 7.408], [5.156, 6.067, 6.068], [8.263, 9.516, 8.964], [6.666, 4.734, 7.808], [5.213, 7.354, 9.265], [8.87, 5.91, 11.424], [4.788, 8.552, 5.521], [4.873, 1.857, 12.405], [4.644, 6.151, 10.183], [4.737, 2.256, 7.288], [6.85, 0.907, 10.765], [1.644, 3.34, 8.819], [6.424, 5.077, 6.214], [6.474, 1.781, 12.114], [7.142, 3.22, 12.235], [5.33, 4.589, 14.677], [8.357, 7.195, 12.286], [8.926, 6.031, 8.078], [8.643, 1.626, 9.016], [3.774, 10.405, 6.794], [3.382, 1.292, 12.128], [6.782, 10.085, 13.903], [4.245, 7.67, 8.025], [7.83, 5.786, 5.713], [5.252, 8.691, 10.222], [1.404, 4.589, 6.577], [0.825, 9.849, 12.322], [0.281, 10.006, 10.826], [8.938, 6.659, 6.568], [8.978, 0.225, 6.796], [3.011, 3.496, 14.399], [2.813, 1.052, 8.875], [10.129, 6.368, 10.542], [1.88, 1.988, 9.764], [9.282, 4.785, 12.498], [3.644, 6.351, 11.471], [5.804, 9.527, 12.748], [8.029, 9.513, 7.354], [5.726, 6.839, 19.175], [9.686, 1.404, 23.268], [4.438, 9.238, 22.167], [0.939, 7.799, 23.691], [6.187, 1.403, 23.268], [9.511, 5.879, 16.374], [9.686, 6.654, 23.267], [4.514, 1.39, 19.808], [2.688, 8.121, 21.874], [7.936, 9.241, 22.17], [2.688, 6.651, 23.264], [2.904, 6.937, 18.764], [0.934, 5.358, 23.634], [0.937, 3.987, 22.165], [1.826, 9.547, 16.364], [7.932, 5.36, 23.64], [0.976, 3.452, 18.025], [0.956, 9.734, 20.111], [7.938, 2.553, 23.694], [3.347, 0.06, 15.438], [6.187, 2.873, 21.879], [2.372, 1.258, 13.43], [7.938, 7.802, 23.695], [4.436, 7.799, 23.693], [7.936, 3.99, 22.168], [4.448, 4.37, 20.033], [7.865, 8.021, 18.477], [6.165, 0.161, 19.552], [7.875, 9.35, 20.098], [2.687, 2.871, 21.873], [4.435, 2.55, 23.693], [4.413, 2.874, 18.43], [7.932, 0.111, 23.643], [9.675, 0.152, 21.683], [5.988, 1.373, 17.797], [4.636, 6.946, 16.752], [0.94, 2.549, 23.692], [2.683, 0.147, 21.682], [2.68, 0.202, 19.516], [4.368, 9.34, 20.05], [9.943, 2.117, 13.594], [2.639, 6.145, 16.68], [2.96, 4.385, 17.905], [2.373, 2.11, 18.877], [8.155, 9.251, 13.969], [0.938, 9.237, 22.166], [9.686, 8.125, 21.879], [6.182, 0.15, 21.683], [0.934, 0.108, 23.636], [4.437, 3.988, 22.166], [2.684, 5.396, 21.681], [7.86, 1.311, 19.572], [6.05, 9.232, 18.016], [6.187, 6.651, 23.267], [6.181, 5.4, 21.681], [6.15, 6.021, 15.785], [0.956, 4.617, 19.829], [8.244, 4.624, 15.333], [4.438, 0.108, 23.638], [7.982, 4.104, 20.038], [6.188, 8.124, 21.879], [4.092, 2.071, 16.524], [9.675, 5.4, 21.682], [7.983, 2.73, 18.167], [9.688, 0.097, 19.412], [9.687, 2.875, 21.879], [2.687, 1.402, 23.266], [8.526, 3.429, 13.67], [4.437, 5.357, 23.637], [8.614, 1.887, 16.469], [9.022, 9.528, 17.877], [7.958, 6.524, 19.944], [9.454, 5.476, 19.599], [9.788, 6.804, 18.359], [0.893, 0.039, 17.791], [9.384, 4.322, 17.998], [3.12, 6.017, 14.772], [2.788, 5.395, 19.734], [2.721, 1.972, 15.236], [10.208, 1.051, 16.532], [0.48, 0.673, 13.467], [3.477, 9.714, 17.762], [10.081, 1.995, 18.671], [1.206, 2.294, 16.255], [1.468, 7.681, 16.396], [6.345, 5.295, 19.709], [6.218, 4.038, 18.154], [9.419, 7.1, 14.81], [7.157, 1.103, 13.461], [4.464, 8.05, 18.499], [7.624, 6.617, 17.023], [4.915, 0.207, 16.624], [3.846, 5.072, 12.422], [0.413, 10.44, 15.181]]}, "structure_after_r2SCAN": {"cell_angstrom": [10.5, 10.5, 29.0], "elements": "Si O O O O O O Si O Si O O Si O Si Si O O O O O O O Si O Si Si Si O Si O O Si O Si O O O Si Si O O O O O O Si Si O O O O O O Si Si O O O O O Si Si O O O O Si O Si O Si O Hf Hf O Hf Hf Hf O O Hf Hf O O Hf Hf O Hf O O O O O O O Hf O Hf Hf O O O Hf O O O O O O Hf O O Hf O O O Hf O O O Hf O O O Hf O Hf O O O O O O O Hf Hf O Hf Hf O O O O Ti O O O O Ga Ti Ga Ga O O O O Ti O O O Ga O Ti O O", "tags": "0001010101010001011001101010100111000001011010011110001100101100101111101222212122212212112121222111122122112211111112222221122111212121122121111111111111111111111111", "positions_angstrom": [[4.192, 7.309, 6.427], [10.113, 2.678, 7.103], [5.676, 0.878, 5.305], [2.191, 6.646, 10.96], [7.445, 2.252, 6.811], [1.099, 4.852, 16.577], [2.158, 2.069, 6.582], [4.769, 9.018, 11.717], [2.629, 6.923, 6.2], [8.42, 7.561, 13.866], [1.363, 6.406, 8.528], [4.133, 7.653, 12.307], [7.486, 5.762, 8.762], [6.693, 7.176, 8.649], [5.198, 10.013, 6.124], [8.191, 0.346, 9.935], [8.448, 8.192, 6.561], [7.781, 5.39, 10.313], [9.218, 10.325, 11.062], [10.499, 6.681, 6.16], [5.989, 3.708, 5.438], [2.707, 2.285, 11.124], [0.714, 8.686, 9.91], [3.377, 1.341, 7.378], [0.69, 0.962, 10.116], [1.363, 6.176, 6.9], [4.075, 4.713, 13.948], [5.959, 2.256, 6.188], [3.697, 10.232, 11.571], [1.162, 3.162, 7.264], [6.44, 9.789, 7.146], [6.277, 10.099, 15.313], [0.987, 7.06, 9.964], [6.954, 7.132, 14.453], [8.837, 1.728, 7.408], [5.156, 6.067, 6.068], [8.263, 9.516, 8.964], [6.666, 4.734, 7.808], [5.213, 7.354, 9.265], [8.941, 5.833, 11.398], [4.788, 8.552, 5.521], [4.942, 1.822, 12.415], [4.658, 6.136, 10.166], [4.737, 2.256, 7.288], [6.851, 0.854, 10.739], [1.644, 3.34, 8.819], [6.424, 5.077, 6.214], [6.532, 1.743, 12.079], [7.222, 3.168, 12.173], [5.597, 4.534, 14.478], [8.453, 7.082, 12.32], [8.926, 6.031, 8.078], [8.643, 1.626, 9.016], [3.774, 10.405, 6.794], [3.465, 1.24, 12.107], [6.972, 10.019, 13.842], [4.245, 7.67, 8.025], [7.83, 5.786, 5.713], [5.299, 8.67, 10.229], [1.404, 4.589, 6.577], [0.904, 9.812, 12.253], [0.299, 10.006, 10.788], [8.938, 6.659, 6.568], [8.978, 0.225, 6.796], [3.305, 3.361, 14.409], [2.813, 1.052, 8.875], [10.186, 6.341, 10.536], [1.889, 1.991, 9.766], [9.39, 4.662, 12.412], [3.68, 6.333, 11.465], [5.938, 9.454, 12.744], [8.029, 9.513, 7.354], [6.033, 6.678, 19.128], [9.954, 1.195, 23.234], [4.706, 9.028, 22.133], [1.207, 7.589, 23.657], [6.454, 1.193, 23.234], [9.741, 5.711, 16.322], [9.954, 6.444, 23.233], [4.77, 1.195, 19.801], [2.956, 7.912, 21.84], [8.203, 9.031, 22.136], [2.955, 6.441, 23.23], [3.169, 6.747, 18.751], [1.201, 5.149, 23.599], [1.205, 3.778, 22.131], [2.061, 9.386, 16.309], [8.2, 5.151, 23.606], [1.216, 3.251, 17.984], [1.222, 9.535, 20.072], [8.206, 2.343, 23.66], [3.583, -0.082, 15.386], [6.455, 2.664, 21.844], [2.488, 1.17, 13.431], [8.206, 7.592, 23.66], [4.704, 7.59, 23.659], [8.203, 3.781, 22.134], [4.716, 4.181, 20.0], [8.091, 7.811, 18.457], [6.426, -0.033, 19.517], [8.128, 9.138, 20.066], [2.955, 2.661, 21.839], [4.702, 2.34, 23.658], [4.657, 2.676, 18.414], [8.2, -0.098, 23.608], [9.943, -0.058, 21.649], [6.234, 1.206, 17.792], [4.878, 6.758, 16.742], [1.207, 2.34, 23.658], [2.95, -0.063, 21.648], [2.948, -0.001, 19.489], [4.628, 9.133, 20.007], [10.08, 2.03, 13.586], [2.856, 5.975, 16.674], [3.205, 4.195, 17.882], [2.628, 1.902, 18.832], [8.357, 9.2, 13.893], [1.205, 9.028, 22.132], [9.953, 7.916, 21.845], [6.45, -0.059, 21.648], [1.201, -0.101, 23.601], [4.704, 3.779, 22.131], [2.951, 5.187, 21.647], [8.123, 1.104, 19.544], [6.293, 9.054, 17.969], [6.455, 6.441, 23.233], [6.449, 5.19, 21.647], [6.392, 5.852, 15.75], [1.214, 4.417, 19.792], [8.435, 4.49, 15.272], [4.705, -0.102, 23.604], [8.236, 3.899, 20.0], [6.456, 7.914, 21.845], [4.344, 1.893, 16.506], [9.942, 5.191, 21.648], [8.216, 2.534, 18.146], [9.946, -0.111, 19.368], [9.954, 2.665, 21.845], [2.955, 1.192, 23.231], [8.638, 3.313, 13.586], [4.704, 5.148, 23.603], [8.849, 1.69, 16.466], [9.253, 9.323, 17.846], [8.222, 6.306, 19.92], [9.723, 5.27, 19.551], [10.043, 6.607, 18.327], [1.116, -0.156, 17.742], [9.622, 4.136, 17.951], [3.346, 5.872, 14.781], [3.048, 5.193, 19.699], [2.96, 1.83, 15.21], [10.429, 0.845, 16.508], [0.612, 0.583, 13.461], [3.712, 9.532, 17.71], [10.33, 1.806, 18.642], [1.441, 2.11, 16.221], [1.709, 7.524, 16.382], [6.615, 5.103, 19.674], [6.465, 3.863, 18.121], [9.613, 7.013, 14.811], [7.276, 1.056, 13.402], [4.728, 7.851, 18.455], [7.872, 6.404, 17.006], [5.143, 0.051, 16.592], [3.864, 5.013, 12.372], [0.618, 10.27, 15.135]]}, "run_times": ["melt and quench of 2 cells with the learned potential PET-MAD, 64 runs (166 atoms): 3,446 to 5,649 s each on 4 vCPUs (AMD EPYC).", "r²SCAN relaxation, 128 runs (166 atoms): 92 to 744 s each on 16 vCPUs (AMD EPYC, Intel Xeon).", "HSE06 single point, 4 runs (166 atoms): 446 to 1,304 s each on 16 vCPUs (AMD EPYC, Intel Xeon)."]}